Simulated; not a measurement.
{"material": "Ni(001) on TiN(001) (rock salt structure)", "family": "metal films on conducting carbides and nitrides", "design": {"metal": "Ni(001)", "substrate": "TiN(001)"}, "interface": "Ni(001) on TiN(001) (rock salt structure)", "metal_structure": "fcc", "model": "A clean film on a clean face, at 0 K. It is strained to a common cell with at least six of its atoms to a layer, and never to a smaller one or a multiple of that, even where the two lattices match, so it usually meets the face at many different sites. The work of adhesion is the work to part them, or twice the metal's surface energy if that is less. The contact angle follows from it by the Young–Dupré equation.", "method": "r²SCAN+rVV10 with PAW at 450 eV, in the DFT code. The learned potential PET-MAD searched for the face's reconstruction and the film's placing, and DFT relaxed the lowest that it found, with the ceramic's lower half held and the film's outer layers rigid. There is no dipole correction. Each material's crystal and surface energy, and an insulator's band edges, were calculated once beforehand, and aren't among this design's timed runs.", "check_against_measurements": {"summary": "The work of adhesion was compared with published wetting, mostly read at second hand (Samsonov 1980, Xiao 1996, Nicholas 1998, Frage 2002, and others). Nearly all is of liquid drops, whose works were divided by 0.78, the median ratio of the liquids' measured tensions to the calculated surface energies. Only six pairs on these crystals were scored, too few for a verdict. Changes between Ag, Cu, Co and Ni on TiN were 0.89 J/m² off, against 1.68 for predicting none. The one change of substrate was 2.7 J/m² off, against a single doubtful angle for Co on ZrN, so the least change is supported only for a change of metal. On TiN and TiC, Ag, Cu, Co and Sn came out 0.5 to 1.2 J/m² too high. Pairs that reacted in the laboratory or were disputed were left out, though some are allowed here, such as Co on TiC. The angle was not scored, and the height is unchecked. Those six are all on the rock salt structure. Two that were found later, Cu on Mo₂C and Ag on Ti₂SnC, were missed by 0.1 and 0.2 J/m². The second was calculated to wet fully, so its value is just twice silver's surface energy. The other structures are unchecked, as are films of Sb, Bi and compounds.", "properties": {"work of adhesion": {"bar": "missed, with an error in a change of 1.30 J/m² where at most 0.45 was allowed, on 4 independent changes where 8 were needed", "least_change_taken_as_resolved": "1.5 J/m²"}}}, "warnings": ["The pair was screened for reactions by a potential with no spin, which can miss this metal's."], "caution": "Some of these results are doubtful; see the notes after them.", "work_of_adhesion_J_per_m2": 2.92, "work_to_part_J_per_m2": 2.92, "work_to_part_before_sides_relax_J_per_m2": 4.19, "work_to_part_by_PET_MAD_J_per_m2": 2.24, "contact_angle_degrees": 90, "metal_surface_energy_J_per_m2": 2.91, "ceramic_surface_energy_mean_of_both_faces_J_per_m2": 1.86, "first_layer_above_highest_ceramic_atom_angstrom": 1.97, "first_layer_to_nearest_ceramic_atom": {"Ni–Ti": {"least_angstrom": 2.39, "mean_angstrom": 2.51}, "Ni–N": {"least_angstrom": 1.9, "mean_angstrom": 2.26}}, "area_angstrom2": 80.3, "film_principal_strains": [0.0142, 0.0142], "angle_as_laid_between_film_shortest_in_plane_bond_and_face_shortest_repeat_degrees": 33.7, "k_mesh": [3, 3, 1], "structure_relaxed_by_PET_MAD": {"cell_angstrom": [[8.963, 0.0, 0.0], [0.0, 8.963, 0.0], [0.0, 0.0, 24.668]], "elements": ["Ti", "Ti", "Ti", "Ti", "Ti", "Ti", "Ti", "Ti", "Ti", "N", "N", "N", "N", "N", "N", "N", "N", "N", "Ti", "Ti", "Ti", "Ti", "Ti", "Ti", "Ti", "Ti", "Ti", "N", "N", "N", "N", "N", "N", "N", "N", "N", "Ti", "Ti", "Ti", "Ti", "Ti", "Ti", "Ti", "Ti", "Ti", "N", "N", "N", "N", "N", "N", "N", "N", "N", "Ti", "Ti", "Ti", "Ti", "Ti", "Ti", "Ti", "Ti", "Ti", "N", "N", "N", "N", "N", "N", "N", "N", "N", "Ni", "Ni", "Ni", "Ni", "Ni", "Ni", "Ni", "Ni", "Ni", "Ni", "Ni", "Ni", "Ni", "Ni", "Ni", "Ni", "Ni", "Ni", "Ni", "Ni", "Ni", "Ni", "Ni", "Ni", "Ni", "Ni", "Ni", "Ni", "Ni", "Ni", "Ni", "Ni", "Ni", "Ni", "Ni", "Ni", "Ni", "Ni", "Ni", "Ni", "Ni", "Ni", "Ni", "Ni", "Ni", "Ni", "Ni", "Ni", "Ni", "Ni", "Ni", "Ni"], "positions_angstrom": [[1.494, 1.493, 5.66], [1.494, 4.481, 5.66], [1.494, 7.469, 5.66], [4.481, 1.493, 5.66], [4.481, 4.481, 5.66], [4.481, 7.469, 5.66], [7.469, 1.493, 5.66], [7.469, 4.481, 5.66], [7.469, 7.469, 5.66], [8.963, 2.987, 5.5], [8.963, 5.975, 5.5], [8.963, 8.963, 5.5], [2.987, 2.987, 5.5], [2.987, 5.975, 5.5], [2.987, 8.963, 5.5], [5.975, 2.987, 5.5], [5.975, 5.975, 5.5], [5.975, 8.963, 5.5], [0.0, 0.0, 7.657], [0.0, 2.988, 7.657], [0.0, 5.975, 7.657], [2.988, 0.0, 7.657], [2.988, 2.988, 7.657], [2.988, 5.975, 7.657], [5.975, 0.0, 7.657], [5.975, 2.988, 7.657], [5.975, 5.975, 7.657], [1.494, 1.494, 7.657], [1.494, 4.481, 7.657], [1.494, 7.469, 7.657], [4.481, 1.494, 7.657], [4.481, 4.481, 7.657], [4.481, 7.469, 7.657], [7.469, 1.494, 7.657], [7.469, 4.481, 7.657], [7.469, 7.469, 7.657], [1.494, 1.495, 9.75], [1.488, 4.476, 9.756], [1.501, 7.478, 9.754], [4.474, 1.501, 9.755], [4.473, 4.466, 9.733], [4.464, 7.48, 9.733], [7.477, 1.489, 9.755], [7.486, 4.473, 9.731], [7.48, 7.487, 9.732], [0.006, 2.982, 9.822], [0.01, 5.982, 9.814], [0.008, 0.004, 9.823], [2.985, 2.985, 9.822], [2.984, 5.97, 9.814], [2.987, 0.006, 9.823], [5.984, 2.981, 9.815], [5.978, 5.976, 9.757], [5.972, 0.007, 9.814], [8.934, 8.999, 11.979], [8.998, 3.02, 11.977], [8.962, 6.038, 11.921], [2.955, 8.937, 11.98], [3.018, 2.958, 11.977], [2.991, 5.917, 11.92], [5.915, 8.962, 11.92], [6.038, 2.991, 11.922], [5.976, 5.977, 11.804], [1.496, 1.496, 11.891], [1.486, 4.498, 11.929], [1.507, 7.455, 11.928], [4.499, 1.506, 11.927], [4.498, 4.48, 11.793], [4.482, 7.458, 11.793], [7.457, 1.485, 11.931], [7.474, 4.496, 11.79], [7.458, 7.472, 11.792], [16.098, 9.907, 13.861], [10.458, 10.462, 13.83], [8.448, 11.835, 14.263], [13.757, 11.005, 13.854], [11.831, 12.47, 14.265], [9.903, 13.774, 13.859], [7.106, 16.299, 13.634], [16.301, 13.81, 13.633], [13.81, 13.574, 13.635], [11.0, 16.113, 13.856], [9.073, 8.461, 14.268], [13.575, 16.072, 13.635], [12.456, 9.079, 14.271], [7.309, 8.048, 15.79], [10.777, 8.73, 15.802], [8.715, 10.136, 15.803], [14.32, 9.412, 15.666], [12.179, 10.793, 15.8], [10.12, 12.195, 15.8], [8.032, 13.596, 15.792], [15.536, 11.525, 15.656], [13.581, 12.884, 15.794], [11.5, 14.336, 15.665], [9.388, 15.554, 15.659], [14.933, 14.942, 15.488], [12.866, 16.286, 15.791], [15.962, 9.774, 17.434], [10.447, 10.463, 17.434], [8.378, 11.842, 17.434], [13.894, 11.153, 17.434], [11.826, 12.532, 17.434], [9.758, 13.911, 17.434], [7.689, 15.29, 17.434], [15.273, 13.221, 17.434], [13.205, 14.6, 17.434], [11.136, 15.979, 17.434], [9.068, 8.395, 17.434], [14.584, 16.668, 17.434], [12.515, 9.084, 17.434], [7.344, 8.05, 19.168], [10.792, 8.74, 19.168], [8.723, 10.119, 19.168], [14.239, 9.429, 19.168], [12.171, 10.808, 19.168], [10.102, 12.187, 19.168], [8.034, 13.566, 19.168], [15.618, 11.498, 19.168], [13.55, 12.876, 19.168], [11.481, 14.255, 19.168], [9.413, 15.634, 19.168], [14.928, 14.945, 19.168], [12.86, 16.324, 19.168]]}, "structure_relaxed_by_DFT": {"cell_angstrom": [[8.963, 0.0, 0.0], [0.0, 8.963, 0.0], [0.0, 0.0, 24.668]], "elements": ["Ti", "Ti", "Ti", "Ti", "Ti", "Ti", "Ti", "Ti", "Ti", "N", "N", "N", "N", "N", "N", "N", "N", "N", "Ti", "Ti", "Ti", "Ti", "Ti", "Ti", "Ti", "Ti", "Ti", "N", "N", "N", "N", "N", "N", "N", "N", "N", "Ti", "Ti", "Ti", "Ti", "Ti", "Ti", "Ti", "Ti", "Ti", "N", "N", "N", "N", "N", "N", "N", "N", "N", "Ti", "Ti", "Ti", "Ti", "Ti", "Ti", "Ti", "Ti", "Ti", "N", "N", "N", "N", "N", "N", "N", "N", "N", "Ni", "Ni", "Ni", "Ni", "Ni", "Ni", "Ni", "Ni", "Ni", "Ni", "Ni", "Ni", "Ni", "Ni", "Ni", "Ni", "Ni", "Ni", "Ni", "Ni", "Ni", "Ni", "Ni", "Ni", "Ni", "Ni", "Ni", "Ni", "Ni", "Ni", "Ni", "Ni", "Ni", "Ni", "Ni", "Ni", "Ni", "Ni", "Ni", "Ni", "Ni", "Ni", "Ni", "Ni", "Ni", "Ni", "Ni", "Ni", "Ni", "Ni", "Ni", "Ni"], "positions_angstrom": [[1.494, 1.493, 5.66], [1.494, 4.481, 5.66], [1.494, 7.469, 5.66], [4.481, 1.493, 5.66], [4.481, 4.481, 5.66], [4.481, 7.469, 5.66], [7.469, 1.493, 5.66], [7.469, 4.481, 5.66], [7.469, 7.469, 5.66], [8.963, 2.987, 5.5], [8.963, 5.975, 5.5], [8.963, 8.963, 5.5], [2.987, 2.987, 5.5], [2.987, 5.975, 5.5], [2.987, 8.963, 5.5], [5.975, 2.987, 5.5], [5.975, 5.975, 5.5], [5.975, 8.963, 5.5], [0.0, 0.0, 7.657], [0.0, 2.988, 7.657], [0.0, 5.975, 7.657], [2.988, 0.0, 7.657], [2.988, 2.988, 7.657], [2.988, 5.975, 7.657], [5.975, 0.0, 7.657], [5.975, 2.988, 7.657], [5.975, 5.975, 7.657], [1.494, 1.494, 7.657], [1.494, 4.481, 7.657], [1.494, 7.469, 7.657], [4.481, 1.494, 7.657], [4.481, 4.481, 7.657], [4.481, 7.469, 7.657], [7.469, 1.494, 7.657], [7.469, 4.481, 7.657], [7.469, 7.469, 7.657], [1.493, 1.494, 9.745], [1.488, 4.476, 9.746], [1.497, 7.476, 9.746], [4.475, 1.499, 9.746], [4.48, 4.464, 9.731], [4.462, 7.47, 9.731], [7.474, 1.49, 9.746], [7.486, 4.482, 9.732], [7.468, 7.488, 9.731], [0.003, 2.985, 9.81], [0.009, 5.984, 9.811], [0.002, 0.005, 9.81], [2.983, 2.984, 9.81], [2.976, 5.968, 9.812], [2.982, 0.004, 9.81], [5.982, 2.978, 9.812], [5.974, 5.976, 9.745], [5.967, 0.011, 9.811], [8.931, 8.997, 11.941], [8.994, 3.02, 11.942], [8.959, 6.044, 11.919], [2.953, 8.933, 11.94], [3.017, 2.956, 11.941], [2.988, 5.909, 11.92], [5.906, 8.962, 11.919], [6.042, 2.992, 11.92], [5.973, 5.977, 11.774], [1.492, 1.495, 11.871], [1.479, 4.492, 11.9], [1.506, 7.461, 11.9], [4.49, 1.509, 11.901], [4.494, 4.485, 11.784], [4.482, 7.456, 11.784], [7.458, 1.481, 11.9], [7.465, 4.497, 11.784], [7.454, 7.468, 11.784], [16.112, 9.921, 13.849], [10.453, 10.46, 13.833], [8.448, 11.847, 14.261], [13.761, 11.002, 13.851], [11.838, 12.467, 14.261], [9.914, 13.767, 13.85], [7.106, 16.276, 13.646], [16.269, 13.808, 13.646], [13.801, 13.607, 13.645], [10.995, 16.118, 13.85], [9.069, 8.454, 14.262], [13.6, 16.076, 13.646], [12.46, 9.078, 14.261], [7.334, 8.07, 15.8], [10.777, 8.739, 15.794], [8.731, 10.138, 15.794], [14.32, 9.407, 15.668], [12.176, 10.785, 15.794], [10.13, 12.185, 15.794], [8.061, 13.582, 15.801], [15.549, 11.516, 15.668], [13.572, 12.854, 15.8], [11.509, 14.328, 15.668], [9.399, 15.558, 15.668], [14.934, 14.943, 15.502], [12.845, 16.306, 15.8], [15.968, 9.772, 17.457], [10.453, 10.462, 17.457], [8.384, 11.841, 17.457], [13.9, 11.151, 17.457], [11.832, 12.53, 17.457], [9.763, 13.909, 17.457], [7.695, 15.288, 17.457], [15.279, 13.22, 17.457], [13.211, 14.599, 17.457], [11.142, 15.978, 17.457], [9.074, 8.394, 17.457], [14.59, 16.667, 17.457], [12.521, 9.083, 17.457], [7.35, 8.049, 19.19], [10.798, 8.738, 19.19], [8.729, 10.117, 19.19], [14.245, 9.428, 19.19], [12.176, 10.806, 19.19], [10.108, 12.186, 19.19], [8.04, 13.564, 19.19], [15.624, 11.496, 19.19], [13.555, 12.875, 19.19], [11.487, 14.254, 19.19], [9.419, 15.633, 19.19], [14.934, 14.943, 19.19], [12.866, 16.322, 19.19]]}, "notes_on_the_results": {"warnings": ["The first layer's atoms have moved sideways against one another by 0.7 Å in rms, so that layer has turned or rearranged under the rest of the film, and the results are for that structure. In PET-MAD this placing takes 2.24 J/m² to part, against a median of 2.11 for all 16."]}, "run_times": ["search of a film's placings with PET-MAD (124 atoms): 61 s on 16 vCPUs (AMD EPYC).", "r²SCAN+rVV10 relaxation of a slab (124 atoms): 372 s on 60 vCPUs (AMD EPYC).", "r²SCAN+rVV10 relaxation of a slab, 4 runs (52 to 72 atoms): 67 to 2,212 s each on 16 vCPUs (AMD EPYC, Intel Xeon)."]}